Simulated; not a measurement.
{"formula": "BaCa2Cu2Ge2", "space_group": "R-3m", "property": "relaxed structure and formation energy", "method": {"name": "r²SCAN", "program": "dft", "known_error": "On alloys and other crystals with few anions or none in our tests, it missed measured formation enthalpies by 0.05 eV per atom and volumes by 1.5% on average. Its competing phases and elements may have used any of our builds. Put on one zero, their energies agreed within 0.13 meV per atom in nine of ten, but about one magnetic run in fifty ended in another state."}, "notes": ["A learned potential took the relaxation's first steps, and DFT finished it. No distortion of lower symmetry was looked for, except any that an order of spins or orbitals brings, so the crystal may be unstable against one.", "The hull is built from a list of measured and predicted phases of these elements, in the same method. Most of those were relaxed by a learned potential and then loosely by DFT, which in a few left the potential's cell as it was.", "In our tests the cohesive energies of 22 transition metals missed by 0.4 eV per atom on average, and a compound carries its elements' errors in proportion.", "The states at the Fermi level are averaged over about 0.1 eV.", "The formation energy is relative to bcc Ba, fcc Ca, fcc Cu and diamond Ge.", "Our list of phases has no other structure of this formula, so none was compared."], "values": {"formation_energy_eV_per_atom": -0.47, "energy_above_hull_meV_per_atom": 60, "cohesive_energy_eV_per_atom": 3.58, "band_gap_eV": 0.0, "states_at_fermi_level_per_eV_per_atom": 0.23, "unenhanced_sommerfeld_coefficient_mJ_per_K2_per_mol_of_atoms": 0.54, "density_g_per_cm3": 4.72, "volume_Å3_per_atom": 24.62, "magnetic_order": "none", "dimensions_of_bonding": 3, "is_polar": false, "nearest_neighbours_Å": {"Cu–Ge": 2.6, "Ca–Ge": 2.92, "Ba–Cu": 3.52}, "neighbours": {"Ba": "6 Cu at 3.52 Å, 6 Ge at 3.56 Å and 2 Ca at 3.76 Å", "Ca": "4 Ge (3 at 2.92 and 1 at 3.62 Å), 3 Cu at 2.95 Å, 3 Ca at 3.47 Å and 1 Ba at 3.76 Å", "Cu": "3 Ge at 2.60 Å, 3 Ca at 2.95 Å and 3 Ba at 3.52 Å", "Ge": "3 Cu at 2.60 Å, 4 Ca (3 at 2.92 and 1 at 3.62 Å) and 3 Ba at 3.56 Å"}, "lowest_mixture_of_other_formulas": [{"formula": "BaCaGe", "space_group": "P4/nmm", "share_of_atoms": 0.429, "formation_energy_eV_per_atom": -0.72, "structure_is_by_analogy": true}, {"formula": "CaCuGe", "space_group": "Pnma", "share_of_atoms": 0.429, "formation_energy_eV_per_atom": -0.515, "structure_is_from": "the Materials Project"}, {"formula": "Cu", "share_of_atoms": 0.143}], "energy_above_that_mixture_meV_per_atom": 60}, "structure": {"cell": {"a": 4.502, "c": 29.456}, "sites": [["Ba", "3a", 0, 0, 0], ["Ca", "6c", 0, 0, 0.1277], ["Cu", "6c", 0, 0, 0.4139], ["Ge", "6c", 0, 0, 0.2506]], "relaxed_in": "r²SCAN", "before_relaxation": {"source": "a calculated one from the Alexandria database", "space_group": "R-3m", "cell": {"a": 4.519, "c": 29.947}, "sites": [["Ba", "3a", 0, 0, 0], ["Ca", "6c", 0, 0, 0.1275], ["Cu", "6c", 0, 0, 0.4129], ["Ge", "6c", 0, 0, 0.2517]]}}, "notes_on_the_results": {"notes": ["No moments survive from a start with parallel spins.", "It has no gap, as the valence and conduction bands overlap, by at least 0.46 eV."]}, "run_times": {"relaxation_and_ground_state": ["The learned potential PET-MAD, first guess at the structure, which DFT may not use (7 atoms): 10 s on 4 vCPUs (AMD EPYC).", "r²SCAN single point, 4 runs (7 atoms): from 7 s (242 k-points, light settings) to 13 s (578 k-points) on 4 vCPUs (AMD EPYC), summing to 39 s.", "r²SCAN relaxation (7 atoms, 338 k-points, 5 steps): 9 s on 16 vCPUs (AMD EPYC).", "r²SCAN single point with band energies, 2 runs (7 atoms, 338 k-points): 12 s (bands at 156 k-points) and 20 s (bands at 525 k-points) on 16 vCPUs (AMD EPYC).", "r²SCAN single point with band energies (7 atoms, 338 k-points, bands at 23 k-points): 13 s on 4 vCPUs (AMD EPYC).", "Together these used 15 vCPU-minutes."]}}